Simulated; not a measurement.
{"formula": "Nb4N5", "space_group": "I4/m", "property": "surface energy and work function", "of": {"face": "(0 0 1)", "termination": "Nb4N5, with Nb4N5 at 2.14 Å beneath it as cut"}, "method": {"name": "r²SCAN on a slab", "program": "dft", "known_error": "In our r²SCAN tests, work functions were 0.2 eV too low on average and up to 0.7 (37 faces of 16 crystals), and five elements' mean surface energies within 21% of measurement; compounds' are untested."}, "notes": ["The surface stress is rough: in our test on one face of a metal, it went from 0.8 to 1.9 N/m with the mesh and the thickness.", "The cut breaks 25.4 Nb–Nb (2.96 to 3.17 Å) and 16.9 Nb–N (2.15 Å) bonds per nm², for the two new faces together.", "The slab is bare and stoichiometric. A learned potential (PET-OMat) chose its cut and starting positions, from which r²SCAN relaxed it. A reconstruction may have been missed, and no other thickness was tried."], "structure": {"cell": {"a": 6.879, "c": 4.28}, "sites": [["Nb", "8h", 0.1051, 0.2837, 0], ["N", "2a", 0, 0, 0], ["N", "8h", 0.1921, 0.5927, 0]], "relaxed_in": "r²SCAN", "starting_structure": "a measured one from the Crystallography Open Database", "slab": {"atoms": 45, "thickness_A": 10.7, "surface_cell": {"a": 6.88, "b": 6.88, "gamma": 90.0}}}, "values": {"surface_energy_J_per_m2": 1.34, "work_function_eV": 3.18, "tensile_surface_stress_averaged_over_directions_N_per_m": 4.1, "outer_atoms_move_out_from_slab_middle_A": {"N": {"least": 0.07, "greatest": 0.2}, "Nb": -0.13}}, "ground_state": {"method": "r²SCAN", "program": "dft", "energy_above_hull_meV_per_atom": 26, "magnetic_order": "none"}, "run_times": {"this_property": ["The learned potential PET-OMat, first guess at the structure, which DFT may not use (9 atoms): 7 s on 4 vCPUs (AMD EPYC).", "The learned potential PET-OMat, screening and relaxations of candidate slabs, 3 runs (at most 112 atoms): from 48 s (1 face) to 2.6 min (14 faces) on 16 vCPUs (AMD EPYC), summing to 4.2 min.", "r²SCAN relaxation in a fixed cell, 3 runs (cell with vacuum): from 22 s (45 atoms, 36 k-points, 6 steps) to 44 s (27 atoms, 81 k-points, 6 steps) on 16 vCPUs (AMD EPYC), summing to 94 s.", "r²SCAN single point, 6 runs: from 24 s (9 atoms, 2,178 k-points) to 44 s (27 atoms, 169 k-points, cell with vacuum) on 16 vCPUs (AMD EPYC), summing to 3.3 min.", "Together these used 2.4 vCPU-hours.", "These runs were for 3 cuts of its faces together."]}}